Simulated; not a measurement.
{"formula": "InSiS3", "space_group": "P-31m", "property": "electronic permittivity and Born charges", "method": {"name": "HSE06 perturbation theory, with the ions held, on the structure from r²SCAN+rVV10", "program": "dft", "known_error": "In our tests of HSE06 on 19 crystals without moments, the electronic permittivity was typically 2% from the measured one, and at worst 35% too low."}, "notes": ["The indices and the reflectance, at normal incidence, hold well below the gap and above the vibrations, and the polarisability is by Clausius and Mossotti's relation. A single permittivity is a mean over directions, and the single index and the reflectance follow from the mean electronic permittivity. The principal indices are listed lowest first, and the birefringence is their spread.", "Tensors have x along a and y in the plane of a and b, and a Born tensor is that of the atom at its site's listed position, with a row for each direction of the field.", "The structure's stability wasn't tested in HSE06.", "The remaining notes are on the crystal's structure and ground state.", "The gap in r²SCAN+rVV10 is typically 20 to 30% too narrow, by our tests."], "structure": {"cell": {"a": 6.209, "c": 6.546}, "sites": [["In", "2c", "1/3", "2/3", 0], ["Si", "2e", 0, 0, 0.1721], ["S", "6k", 0.3324, 0, 0.2568]], "relaxed_in": "r²SCAN+rVV10", "starting_structure": "a calculated one from the Alexandria database"}, "values": {"electronic_permittivity": 5.98, "refractive_index": 2.44, "principal_refractive_indices": [2.127, 2.589, 2.589], "birefringence": 0.462, "reflectance_below_the_gap": 0.176, "electronic_polarisability_Å3_per_formula_unit": 16.3, "electronic_permittivity_tensor": [[6.7, 0, 0], [0, 6.7, 0], [0, 0, 4.53]], "born_charges_e": [{"site": "In", "mean": 3.36, "tensor": [[4.06, 0, 0], [0, 4.06, 0], [0, 0, 1.96]]}, {"site": "Si", "mean": 2.04, "tensor": [[2.73, 0, 0], [0, 2.73, 0], [0, 0, 0.66]]}, {"site": "S", "mean": -1.8, "tensor": [[-2.74, 0, 0.27], [0, -1.78, 0], [0.22, 0, -0.87]]}]}, "ground_state": {"method": "r²SCAN+rVV10", "program": "dft", "energy_above_hull_meV_per_atom": 0, "magnetic_order": "none"}, "run_times": {"this_property": ["HSE06 single point (10 atoms, 3×3×3 k-mesh): 9 s on 16 vCPUs (AMD EPYC).", "HSE06 DFPT permittivity and Born charges with their ground state (10 atoms, 3×3×3 k-mesh, 4×4×4 k-mesh for the field's response in a reduced basis, 384-point k-mesh for the sum of the electric susceptibility, 2×2×2 k-mesh for the exact exchange in that response): 9.9 min on 16 vCPUs (AMD EPYC).", "Together these used 2.7 vCPU-hours."]}}